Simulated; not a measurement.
{"formula": "NaPb2GaI6", "space_group": "R3", "property": "electric field gradients and quadrupole couplings", "method": {"name": "r²SCAN+rVV10", "program": "dft", "known_error": "In our tests on 74 crystals, 83 quadrupole couplings of various elements lay typically 10% from the measured ones, and within 25% four times in five, though small ones can be far off."}, "notes": ["The gradients are for atoms at rest. Vzz is the tensor's principal value of largest size. A coupling is the size of eQVzz/h, for the isotope's tabulated quadrupole moment Q (Stone, IAEA, INDC(NDS)-0833, 2021). A site's number counts its element's sites in the structure's order.", "Spin–orbit coupling is left out, which can move the gradients at and beside Pb and I. In our tests it moved some heavy elements' by next to nothing, and Bi's in Bi₂Se₃ by over half.", "We haven't compared a gradient at Pb1 and Pb2 with measurement, so the known error doesn't cover it.", "The remaining notes are on the crystal's structure and ground state.", "Without spin–orbit coupling, the gap in r²SCAN+rVV10 of a halide of Tl or Pb is typically about 10% too narrow.", "With spin–orbit coupling a gap in r²SCAN+rVV10 is usually too narrow, so it needn't be nearer the real one than the gap without."], "structure": {"cell": {"a": 7.955, "c": 22.264}, "sites": [["Na", "3a", 0, 0, 0], ["Pb", "3a", 0, 0, 0.1838], ["Pb", "3a", 0, 0, 0.6821], ["Ga", "3a", 0, 0, 0.4989], ["I", "9b", 0.0085, 0.347, 0.259], ["I", "9b", 0.0177, 0.6665, 0.7572]], "relaxed_in": "r²SCAN+rVV10", "starting_structure": "a calculated one from the Alexandria database"}, "values": {"sites": {"Na": {"Vzz_1e21_V_per_m2": 0.026, "asymmetry": 0.0, "isotope": "23Na", "quadrupole_coupling_size_MHz": 0.065, "highest_NQR_line_MHz": 0.032}, "Pb1": {"Vzz_1e21_V_per_m2": 0.22, "asymmetry": 0.0}, "Pb2": {"Vzz_1e21_V_per_m2": 0.47, "asymmetry": 0.0}, "Ga": {"Vzz_1e21_V_per_m2": 0.059, "asymmetry": 0.0, "isotope": "69Ga", "quadrupole_coupling_size_MHz": 0.243, "highest_NQR_line_MHz": 0.122}, "I1": {"Vzz_1e21_V_per_m2": 22.7, "asymmetry": 0.64, "Vzz_axis": "at 69° to its shortest bond (to Na)", "isotope": "127I", "quadrupole_coupling_size_MHz": 377, "highest_NQR_line_MHz": 106}, "I2": {"Vzz_1e21_V_per_m2": 23.9, "asymmetry": 0.74, "Vzz_axis": "at 15° to its shortest bond (to Pb)", "isotope": "127I", "quadrupole_coupling_size_MHz": 397, "highest_NQR_line_MHz": 110}}}, "ground_state": {"method": "r²SCAN+rVV10", "program": "dft", "energy_above_hull_meV_per_atom": 64, "magnetic_order": "none"}, "notes_on_the_results": {"notes": ["By Löwdin's projections, I1's p orbital along the axis of Vzz holds 1.66 electrons, and the two across it 1.84 each on average; I2's p orbital along the axis of Vzz holds 1.64 electrons, and the two across it 1.84 each on average. These counts move charge from anions to cations, so they compare only between sites with like neighbours, and to about 0.03 electron. In our tests such counts followed large changes of a gradient, but not always those of about 10%."]}, "run_times": {"this_property": ["r²SCAN+rVV10 single point with electric field gradients (10 atoms, 100 k-points): 1.9 min on 4 vCPUs (Intel Xeon).", "r²SCAN+rVV10 single point (10 atoms, 100 k-points): 2.8 min on 4 vCPUs (Intel Xeon).", "Together these used 19 vCPU-minutes."]}}